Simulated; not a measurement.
{"property": "capture of carriers at a defect's level", "host": "β-Ga₂O₃", "formula": "Ga2O3", "space_group": "C2/m", "defect": "S on a site of O next to an interstitial O", "symbol": "S_O–O_i", "level": "(+1/0)", "lies_on": "site 1 of O's 3 kinds (3 Ga at a mean 1.91 Å in the crystal)", "method": "Every value is calculated by DFT, and not measured, in our plane-wave PAW DFT code. Each is under its method's name: the screened hybrid HSE06; DD-r²SCAN, which is r²SCAN with a share of 1/ε∞ = 0.265 of unscreened exact exchange; the middle-range hybrid HISS; or plain r²SCAN, whose gap is too narrow. The cell has 170 sites, on r²SCAN's lattice, with one mean-value k-point and smooth cutoffs centred on 510 eV (HSE06 and HISS) and 540 eV (DD-r²SCAN and r²SCAN). Each charge's start came from a search of many sites, shapes and spins in r²SCAN and HSE06, on an earlier build. HSE06 relaxed those starts. To find two states that a downhill path joins, one charge's structure is then given the other charge and relaxed. Each method relaxed both states at those spins, and followed each along the line through the minima, with closed shells kept unpolarised. Lower electronic states were searched for at both minima's structures, and not at the other points. The points take a looser SCF tolerance than the default, which moved a test's energy by under 0.2 meV. Where the carrier leaves its orbital on the defect, the difference of the two curves is extended as a straight line. Levels have Kumagai and Oba's correction (Phys. Rev. B 89, 195205), and count from that method's own band edges. The ions beyond the cell are added, as a second vibration that a point charge displaces, to the relaxation energies, Huang–Rhys factors, light, barriers and cross-sections. Cross-sections follow Alkauskas, Yan and Van de Walle (Phys. Rev. B 90, 075202), on each method's anharmonic curves. All take HSE06's electron–phonon coupling with the bands within 26 meV of the edge, uncorrected for the cell's charge, and a point charge's Sommerfeld factor at HSE06's harmonic mean mass. That analysis is by our own code. There is no spin–orbit coupling, dispersion term, vibrational entropy or narrowing of the gap by vibrations.", "lab_check": {"result": "This kind missed most of the marks that were set before it was compared with measurements. Only its levels passed. The figures are HSE06's, mostly for Si, Ge and GaN, and no gate oxide or silicon nitride was checked.", "levels": "Passed in HSE06 and DD-r²SCAN, and missed in the other two. 55 of 57 were found, and missed by 0.13 eV on average (10% of the gap), and by up to 0.67. DD-r²SCAN's missed by 0.13, HISS's by 0.18 and r²SCAN's by 0.28. Differences within a host missed by 0.14 eV, which is 90% of their mean size, though those over 0.2 eV had the right sign in 93% of pairs. The only three in oxides (Ga₂O₃ and ZnO) were all about 0.4 eV too shallow (34 to 71% of their depth). HSE06's gaps of GaN and AlN are 8% too narrow, and the other hybrids' 5 to 16% too wide. Oxides' gaps may be further off.", "relaxation_energies": "Missed. 20 were too large by 0.17 eV on average (53% of the measured mean), as an offset and not a factor, and the other hybrids' were larger still. In GaN about 0.07 eV of that comes from how the measured ones are defined. Changes within a host were good to 28%, and those over 0.1 eV had the right sign in 96% of pairs. Ten phonon energies were 37% too low, largely as they leave out the ions beyond the cell.", "light": "Missed. All 16 energies were too low, by 0.45 eV on average (17%; DD-r²SCAN's missed by 12% and HISS's by 11%) and by up to 1.3 in ZnO, though changes over 0.2 eV within a host all had the right sign. Ten widths in GaN were within 11% on average, but their order was unreliable.", "cross_sections": "Missed badly. 30 of 44 got a value. The 16 that release under three times their relaxation energy were off by a median factor of 10, and by up to 10⁵. The other 14 were off by a median factor of about 6,000, and by up to 10¹⁰ or more, nearly all too low, as were all 7 at attractive centres.", "barriers": "Missed. The cross-sections' own had a value for only 11, which missed by 0.02 eV on average, or as much as their size. Of the 16 classical barriers on the curves, 8 were under 0.1 eV, and the rest were 0.12 to 2.3 eV. So a high barrier or a small cross-section here doesn't show that the real capture is slow."}, "known_error": "A random sample, of 69 levels of 25 defects, was repeated in HSE06 in a cell about twice as large, at one k-point. In gaps over 2 eV the levels moved by 0.3% of the gap on average, the relaxation energies by 1.5% of their mean and the barriers by 5% of theirs. In narrower gaps those were 1.3%, 7% and 27%, the last mostly in a few cases. Cross-sections typically moved under twofold, but at worst by over 10⁵ (in Ge). By the later, fuller set of those repeats, about one in nine distances between the minima, and one in seven Huang–Rhys factors, moved by 10% or more. Searching 26 crossings in all coordinates changed their barriers by about 20% of their mean, and lowered 5 by over 0.1 eV. In a small cell, VASP's HSE06 repeated 172 sums of the two relaxation energies to 0.3% of their mean in the wider gaps, and to 0.5% in the narrower. In one more it ended in another electronic state, and was 55% higher. A barrier that rests on an extended curve is rough. Searching 61 defects again, with three times the random moves, found a lower state at 7 of their 183 stable charges (4%).", "definitions": "Q is the mass-weighted distance along the straight line from the higher charge's minimum (x = 0) to the lower's (x = 1). A charge's relaxation energy is its energy at the other's structure above its own minimum. Its phonon energy is from the cell's curvature along Q about that minimum, and its Huang–Rhys factor counts the phonons in its relaxation. A barrier on the curves is the least classical energy at which the two states meet, with the carrier at its band's edge. Tunnelling or a crossing off the line can make a real activation energy far lower, and a repulsive centre's field adds to it. Marcus's is (released − λ)²/4λ, for the mean relaxation energy λ, where the two are within twofold. A capture is inverted if it releases more than the final charge's relaxation energy. Light's energies are vertical ones, between the level and that band's edge. They're given where they lie in the gap and both charges keep the carrier on the defect, and don't show that it glows. A width is at half height, for a Gaussian. It takes one vibration along the line for all those in the cell, and so is narrower than they would give wherever soft and stiff ones both take part. A cross-section is for direct capture by many phonons alone, into one final structure, and is the coefficient over √(3kT/m), with the density-of-states mass. It leaves out capture through excited or hydrogen-like states, other vibrations, Auger capture and light, so a real one can be far larger. The carrier is taken to be in its band, though many oxides trap holes by themselves. A host's atom between the sites, with an empty site beside it, has sometimes just swung aside by about 1 Å, with its bonds whole. A small v is a vacancy.", "notes_with_values_in_HSE06_unless_they_name_another_method": ["In this host HSE06 traps a hole with no defect, about 0.24 eV from its band's edge. So a defect binds one only by as much as its level is deeper than that.", "Some of these results are doubtful; see the notes after them."], "band_gap_eV": {"HSE06": 4.21, "DD-r²SCAN": 5.54, "HISS": 5.39, "r²SCAN": 3.02}, "level_above_valence_band_eV": {"HSE06": 1.26, "DD-r²SCAN": 1.86, "HISS": 1.7, "r²SCAN": 0.58}, "distance_between_the_minima_u½Å": {"HSE06": 3.08, "DD-r²SCAN": 3.14, "HISS": 3.17, "r²SCAN": 2.69}, "longest_move_of_an_atom_Å": {"HSE06": 0.25, "DD-r²SCAN": 0.26, "HISS": 0.26, "r²SCAN": 0.29}, "part_of_each_relaxation_energy_from_ions_beyond_the_cell_eV": 0.3, "states": [{"charge": 1, "net_spin_μB": 1, "structure_in_HSE06": "One O lies between the sites, with 1 S at 1.50 Å, 3 Ga at 2.16 to 2.68 Å and 5 O at 2.29 to 2.61 Å. One S lies on a 3-fold site of O, with 1 O at 1.50 Å and 3 Ga at 2.34 to 2.47 Å. Those two atoms are 1.50 Å apart.", "relaxation_is_a_rough_one_from_an_extended_curve_in": "r²SCAN", "relaxation_energy_eV": {"HSE06": 1.02, "DD-r²SCAN": 1.12, "HISS": 1.18, "r²SCAN": 0.82}, "phonon_energy_meV": {"HSE06": 25, "DD-r²SCAN": 26, "HISS": 26, "r²SCAN": 24}, "Huang_Rhys_factor": {"HSE06": 33.0, "DD-r²SCAN": 35.0, "HISS": 37.0, "r²SCAN": 25.0}}, {"charge": 0, "net_spin_μB": 0, "structure_in_HSE06": "One O lies between the sites, with 1 S at 1.54 Å, 2 Ga at 1.97 Å and 5 O at 2.36 to 2.48 Å. One S lies on a 3-fold site of O, with 1 O at 1.54 Å and 3 Ga at 2.26 to 2.30 Å. Those two atoms are 1.54 Å apart.", "relaxation_energy_eV": {"HSE06": 1.28, "DD-r²SCAN": 1.4, "HISS": 1.47, "r²SCAN": 1.07}, "phonon_energy_meV": {"HSE06": 32, "DD-r²SCAN": 33, "HISS": 34, "r²SCAN": 32}, "Huang_Rhys_factor": {"HSE06": 35.0, "DD-r²SCAN": 37.0, "HISS": 38.0, "r²SCAN": 28.0}}], "electron_capture": {"reaction": "S_O–O_i(+1) + e⁻ → S_O–O_i(0)", "centre": "attractive", "energy_released_eV": {"HSE06": 2.95, "DD-r²SCAN": 3.68, "HISS": 3.69, "r²SCAN": 2.44}, "Marcus's_barrier_eV": {"HSE06": 0.7, "DD-r²SCAN": 1.16, "HISS": 1.06, "r²SCAN": 0.59}, "emitted_light_eV": {"HSE06": 1.67, "DD-r²SCAN": 2.28, "HISS": 2.22, "r²SCAN": 1.37}, "its_width_at_0_K_eV": {"HSE06": 0.55, "DD-r²SCAN": 0.57, "HISS": 0.58, "r²SCAN": 0.52}, "absorbed_light_that_frees_the_carrier_eV": {"HSE06": 3.97, "DD-r²SCAN": 4.8, "HISS": 4.87}, "doubts_on_the_cross_section": "With the coupling at S_O–O_i(+1) instead, HSE06 gives 3.8e-22 cm². An attractive centre often captures much faster through its hydrogen-like states.", "direct_multiphonon_cross_section_at_300_K_cm²": {"HSE06": 6.2e-20, "DD-r²SCAN": 1.3e-23, "HISS": 4.9e-23, "r²SCAN": 8.3e-19}, "its_range_among_the_hybrids_in_decades": 3.7, "in_HSE06": {"coupling_eV_per_u½Å": 0.012, "coupling_taken_at": "S_O–O_i(0)", "Sommerfeld_factor_at_300_K": 7.7, "coefficient_at_300_K_cm³_per_s": 1.4e-12, "cross_section_cm²": {"150 K": 3.3e-21, "450 K": 6.5e-19}, "its_activation_energy_near_300_K_eV": 0.14}}, "hole_capture": {"reaction": "S_O–O_i(0) + h⁺ → S_O–O_i(+1)", "centre": "neutral", "energy_released_eV": {"HSE06": 1.26, "DD-r²SCAN": 1.86, "HISS": 1.7, "r²SCAN": 0.58}, "barrier_rests_on_an_extended_curve_in": "HSE06, DD-r²SCAN, HISS and r²SCAN", "barrier_on_the_curves_eV": {"HSE06": 0.02, "HISS": 0.08, "r²SCAN": 0.02}, "Marcus's_barrier_eV": {"HSE06": 0.0, "DD-r²SCAN": 0.07, "HISS": 0.03, "r²SCAN": 0.03}, "emitted_light_eV": {"HSE06": 0.24, "DD-r²SCAN": 0.74, "HISS": 0.52}, "its_width_at_0_K_eV": {"DD-r²SCAN": 0.47}, "absorbed_light_that_frees_the_carrier_eV": {"HSE06": 2.54, "DD-r²SCAN": 3.27, "HISS": 3.17, "r²SCAN": 1.65}, "direct_multiphonon_cross_section_at_300_K_cm²": {"HSE06": 1.5e-15, "DD-r²SCAN": 4e-17, "HISS": 3.2e-16, "r²SCAN": 9e-16}, "its_range_among_the_hybrids_in_decades": 1.6, "in_HSE06": {"coupling_eV_per_u½Å": 0.0071, "coupling_taken_at": "S_O–O_i(+1)", "Sommerfeld_factor_at_300_K": 1.0, "coefficient_at_300_K_cm³_per_s": 9.2e-09, "cross_section_cm²": {"150 K": 2e-15, "450 K": 1.3e-15}, "its_activation_energy_near_300_K_eV": -0.01}}, "agreement_between_methods": {"the_level_lies": {"in the gap's lower half": "HSE06, DD-r²SCAN, HISS and r²SCAN"}, "the_lower_barrier_on_the_curves_is": {"the hole's": "HSE06, DD-r²SCAN, HISS and r²SCAN"}, "the_electron's_capture_is": {"inverted": "HSE06, DD-r²SCAN, HISS and r²SCAN"}, "the_hole's_capture_is": {"inverted": "HSE06, DD-r²SCAN and HISS", "not inverted": "r²SCAN"}, "range_of_λ_among_the_hybrids_as_percent_of_its_mean": 14}, "atoms_in_HSE06": {"orbital_that_takes_the_carrier": "By Löwdin's projections at x = 0.5 and one k-point, which can make like atoms differ, it has 30% on S1 (mostly p), 30% on O1 (mostly p) and 6% on O2 (mostly p), and 2% on the half of the atoms that is furthest from the defect.", "bonds_and_near_distances_that_change_most_Å_from_+1_to_0": ["Ga2–O1 2.182 → 1.971", "Ga1–O1 2.163 → 1.972", "Ga5–S1 2.467 → 2.297", "O4–Ga6 2.040 → 1.959", "Ga4–S1 2.339 → 2.262", "Ga5–O5 2.060 → 2.136"], "columns": "atom | place at x = 0, in Å from the defect's middle | move to x = 1, in Å | moments at x = 0 and 1, in μB | Bader charges likewise", "nearest_atoms": ["O1 | -0.75 0.04 -0.07 | -0.16 0.01 -0.19 | 0.33 0.00 | -1.22 -1.38", "S1 | 0.75 -0.04 0.07 | -0.12 0.08 -0.15 | 0.34 0.00 | 0.53 0.22", "Ga1 | -2.16 -1.47 -0.72 | 0.03 0.03 0.03 | 0.01 0.00 | 2.01 2.02", "Ga2 | -2.16 1.57 -0.71 | 0.04 -0.04 0.00 | 0.01 0.00 | 2.01 2.02", "O2 | -1.90 -1.54 1.12 | 0.01 -0.03 0.04 | 0.05 0.00 | -1.30 -1.33", "O3 | -1.92 1.66 1.13 | 0.02 0.00 0.03 | 0.02 0.00 | -1.32 -1.33", "Ga3 | 1.17 -1.65 -1.57 | -0.03 0.00 0.04 | 0.02 0.00 | 1.97 1.95", "Ga4 | 1.43 0.06 2.30 | -0.11 -0.01 -0.23 | 0.01 0.00 | 1.90 1.87", "Ga5 | 1.15 1.74 -1.60 | -0.01 0.01 0.06 | 0.04 0.00 | 1.98 1.95", "O4 | -0.80 1.62 -2.06 | -0.01 0.06 -0.06 | 0.01 0.00 | -1.33 -1.34", "O5 | 1.24 0.05 -2.78 | -0.01 -0.01 -0.04 | 0.01 0.00 | -1.34 -1.34", "Ga6 | -0.70 3.10 -3.47 | 0.01 0.00 0.00 | 0.00 0.00 | 2.05 2.05"]}, "curves_in_HSE06": {"columns": "x | Q in u½Å | the cell's energy in eV above its own minimum, of S_O–O_i(+1) | of S_O–O_i(0). Brackets mark a point that the curve leaves out, as one charge's electrons are changing their state there or before it, and a dash one that wasn't obtained.", "points": ["-1.94 | -5.99 | 2.606 | (6.392)", "-1.42 | -4.39 | 1.400 | (4.818)", "-0.93 | -2.85 | 0.596 | 3.258", "-0.44 | -1.36 | 0.137 | 1.937", "0.00 | 0.00 | 0.000 | 0.988", "0.25 | 0.77 | 0.045 | 0.575", "0.50 | 1.54 | 0.180 | 0.264", "0.75 | 2.31 | 0.408 | 0.068", "1.00 | 3.08 | 0.725 | 0.000", "1.36 | 4.19 | (1.272) | 0.155", "1.70 | 5.25 | – | 0.617", "2.04 | 6.30 | – | 1.415", "2.39 | 7.37 | – | 2.613"]}, "host_crystal": {"primitive_cell_Å": ["0.0000 3.0398 0.0000", "-1.3888 0.0000 5.6410", "6.1283 -1.5199 0.0022"], "supercell_matrix": [[-2, -2, -1], [-4, 1, 0], [1, -1, -2]], "nearest_image_Å": 12.6, "means_over_directions_in_r²SCAN": {"optical_permittivity": 3.78, "static_permittivity": 11.0, "mean_longitudinal_optical_phonon_meV": 80}, "masses_of_one_band_and_valley_in_HSE06": {"electron": {"density_of_states": 0.27, "harmonic_mean": 0.27}, "hole": {"density_of_states": 3.7, "harmonic_mean": 3.6}}}, "notes_on_the_results": {"notes_with_values_in_HSE06_unless_they_name_another_method": ["This S_O–O_i(+1) lies 0.69 eV above the lowest that was found at that charge, and so is metastable. The level between the two charges' lowest states is at 1.95 eV from the valence band's edge.", "S_O–O_i(+1) is never the lowest charge if another defect of the same atoms counts at +2 (a negative U), by at least 0.28 eV: +2 and 0 are equal at 2.23 eV from the valence band's edge."]}, "run_times": ["HSE06 relaxation and search for lower electronic states in our DFT code, 4 runs (171 atoms): 20 to 48 s each on one H100.", "HSE06 in our DFT code: both charges' relaxations, the points of both curves, and the searches for lower electronic states (171 atoms): 226 s on one H100.", "HSE06 relaxation of the perfect supercell, and band edges in the primitive cell, in our DFT code (170 atoms): 19 s on one H200.", "HSE06 electron–phonon couplings with the band edges in our DFT code (171 atoms): 175 s on one H100.", "DD-r²SCAN in our DFT code: both charges' relaxations, the points of both curves, and the searches for lower electronic states (171 atoms): 293 s on one H100.", "DD-r²SCAN relaxation of the perfect supercell, and band edges in the primitive cell, in our DFT code (170 atoms): 17 s on one H200.", "HISS in our DFT code: both charges' relaxations, the points of both curves, and the searches for lower electronic states (171 atoms): 276 s on one H100.", "HISS relaxation of the perfect supercell, and band edges in the primitive cell, in our DFT code (170 atoms): 51 s on one H200.", "r²SCAN in our DFT code: both charges' relaxations, the points of both curves, and the searches for lower electronic states (171 atoms): 1,181 s on 32 vCPUs (AMD EPYC 9755).", "r²SCAN relaxation of the perfect supercell, and band edges in the primitive cell, in our DFT code (170 atoms): 20 s on 32 vCPUs (AMD EPYC)."]}